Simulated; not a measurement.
{"series": "decomposition of an adsorbed fragment, as the crystal changes (reaction: SiH₃* → SiH₂* + H*; face: (001)-2×1; cover of the other sites: none; site: the two atoms of one dimer; other atom's group: H; strain: strained by −3.0% in its plane)", "what_changes": "the crystal", "about": "These values are gathered from the members' own records, and the series may have further members that aren't given here. A pair of members is compared in the methods that have both. The methods disagree on it if two put it in opposite orders, each by more than any stated margin, and it's otherwise too close to tell if one is within that margin. Signs are counted likewise. A percentage is null where the mean size is within the margin. Agreement between methods doesn't show that they're right.", "quantities": [{"quantity": "the reaction energy, in eV", "methods_and_checks": ["Plane-wave PAW DFT on slabs in the DFT code, with no zero-point terms. A learned potential proposed the structures, r²SCAN+rVV10 converged them, and any other method is a single point on those. This sort of step missed our check against measurements. Against a barrier that we estimated from the measured lifetime of SiH₃ on Si(001) and an assumed prefactor, with zero-point terms added and the lowest of our mechanisms, r²SCAN+rVV10 was 0.34 eV too low (36% of its size). On the same structures the error was 0.34 eV (37%) in HSE06-D3(BJ), 0.53 eV (56%) in rev-vdW-DF2, 0.40 eV (43%) in RPBE. RPBE has no dispersion term, so can put a state that dispersion binds, as it does a large adsorbed molecule, far too high. The methods' agreement is therefore also counted without it."], "members": [{"member": "Ge, at the two atoms of one dimer (Ge–SiH₃ and Ge–H)", "note": "Its own record lists a doubt.", "r²SCAN+rVV10": -0.33, "HSE06-D3(BJ)": -0.28, "rev-vdW-DF2": -0.12, "RPBE": -0.04}, {"member": "Si, at the two atoms of one dimer (Si–SiH₃ and Si–H)", "note": "Its own record lists a doubt.", "r²SCAN+rVV10": -0.96, "HSE06-D3(BJ)": -0.92, "rev-vdW-DF2": -0.81, "RPBE": -0.72}], "agreement": {"margin": 0.03, "all methods but RPBE": {"on_each_member's_sign": {"agree": 2, "disagree": 0}, "on_each_pair's_order": {"agree": 1, "disagree": 0}}, "all methods": {"on_each_member's_sign": {"agree": 2, "disagree": 0}, "on_each_pair's_order": {"agree": 1, "disagree": 0}}, "HSE06-D3(BJ) against r²SCAN+rVV10": {"on_each_member's_sign": {"agree": 2, "disagree": 0}, "on_each_pair's_order": {"agree": 1, "disagree": 0}, "mean_difference": 0.045, "mean_absolute_difference_as_percent_of_the_mean_size": 7.0, "mean_absolute_difference_in_changes_between_members_as_percent_of_their_mean_size": 1.6}, "rev-vdW-DF2 against r²SCAN+rVV10": {"on_each_member's_sign": {"agree": 2, "disagree": 0}, "on_each_pair's_order": {"agree": 1, "disagree": 0}, "mean_difference": 0.18, "mean_absolute_difference_as_percent_of_the_mean_size": 27.9, "mean_absolute_difference_in_changes_between_members_as_percent_of_their_mean_size": 9.5}, "RPBE against r²SCAN+rVV10": {"on_each_member's_sign": {"agree": 2, "disagree": 0}, "on_each_pair's_order": {"agree": 1, "disagree": 0}, "mean_difference": 0.265, "mean_absolute_difference_as_percent_of_the_mean_size": 41.1, "mean_absolute_difference_in_changes_between_members_as_percent_of_their_mean_size": 7.9}}}]}